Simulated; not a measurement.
{"formula": "Gd2O3", "space_group": "Ia-3", "property": "relaxed structure and ground state", "method": {"name": "PBEsol", "program": "VASP 6.6.1", "in_general": "The crystal is relaxed with density functional theory in VASP, a plane-wave PAW code, using PBEsol, a GGA functional, with spin. DFT starts from a learned potential's guess (PET-MAD or PET-OMat) where that lies near the starting structure, and from the starting structure too where the guess goes far. A few collinear magnetic orders are tried wherever a moment survives, and the relaxation keeps the starting symmetry unless such an order lowers it. All this is at 0 K, for perfectly ordered crystals, without zero-point energy, spin–orbit coupling, a Hubbard U or long-range dispersion forces. VASP gives the energies, forces and stresses, and our own optimiser moves the atoms and the cell, with the stress corrected for the finite cutoff."}, "values": {"volume_Å3_per_atom": 15.42, "density_g_per_cm3": 7.81, "formation_energy_eV_per_atom": -3.545, "band_gap_eV": 3.07, "least_direct_gap_eV": 3.13, "magnetic_order": "ferrimagnetic", "net_spin_moment_μB_per_formula_unit": 0.0, "largest_atomic_spin_moment_μB": 6.78}, "structure": {"cell": {"a": 10.724}, "sites": [["Gd", "8a", 0, 0, 0], ["Gd", "24d", 0.2815, 0, 0.25], ["O", "48e", 0.0996, 0.1405, 0.6293]], "relaxed_in": "PBEsol", "starting_structure": "a measured one from the Crystallography Open Database", "before_relaxation": {"space_group": "Ia-3", "cell": {"a": 10.811}, "sites": [["Gd", "8a", 0, 0, 0], ["Gd", "24d", 0.2793, 0, 0.25], ["O", "48e", 0.0986, 0.139, 0.624]]}}, "measured": ["Measured at 293 K: a = 10.811 Å (Delacotte et al., Chemistry of Materials, 2022; COD 4004084). The relaxed volume is 2.4% smaller. In the measured cell, the relaxed fractional coordinates put every atom within 0.07 Å of its measured place."], "notes_on_the_results": {"notes": ["Relaxed Gd₂O₃: space group Ia-3, 40 atoms in the primitive cell, 15.42 Å³ per atom, 7.81 g/cm³", "Neighbours: Gd1 has 6 O at 2.31 Å [GdO₆ octahedron, angles 79 to 101°]. Gd2 has 6 O (2 at 2.28, 2 at 2.29 and 2 at 2.36 Å). O has 4 Gd at 2.28 to 2.36 Å. The shortest Gd–Gd distance is 3.56 Å.", "Formation energy: −3.545 eV per atom, from hcp Gd (space group P6_3/mmc, antiferromagnetic in PBEsol, unlike the real metal) and O₂ molecules.", "Magnetism: ferrimagnetic, with no net moment. Its opposed Gd moments are equal, as in an antiferromagnet, and it counts as ferrimagnetic only because no symmetry relates their sites. Spins are opposed in 2/3 of the Gd1–Gd2 pairs at 3.56 Å and in 2/3 of the Gd2–Gd2 pairs at 3.58 Å. The moments within atomic spheres, whose radii are about 0.4 of each atom's shortest bond and so grow with it, are Gd1 6.78; Gd2 6.77 and −6.77 μB.", "No state is clearly lower than this one, of those found from nine collinear starts. On the structure relaxed from parallel spins, rougher runs with fewer k-points give the states these energies in meV per Gd, by the share of pairs that are opposed: 2/3 of Gd1–Gd2 at 3.56 Å and 1/3 of Gd1–Gd1 at 5.36 Å, −11.1; this order (2/3 of Gd1–Gd2 at 3.56 Å and none of Gd1–Gd1 at 5.36 Å), −10.2; half of Gd1–Gd2 at 3.56 Å and 1/3 of Gd1–Gd1 at 5.36 Å, −9.9; all of Gd1–Gd2 at 3.56 Å and none of Gd1–Gd1 at 5.36 Å, −7.4; parallel, 0. With the full k-points, and relaxed only where that promised a gain, this state lies 10.2 meV per Gd below parallel spins. Relaxing this order promised next to no gain, so its structure is the one to which the parallel start relaxed. The list leaves out further states, from −9.9 up.", "Band gap (PBEsol): 3.07 eV, indirect, from H to Γ. Both edges belong to the spin of the positive moments. The least direct gap within one spin is 3.13 eV, at Γ."]}, "run_times": {"this_calculation": ["The learned potential PET-OMat, first guess at the structure, which DFT may not use (40 atoms): 10 s on 4 vCPUs (AMD EPYC).", "VASP, PBEsol single point, 14 runs (spin-polarised): from 3.1 min (40 atoms, 2×2×2 k-mesh, light settings) to 74 min (80 atoms, 16 k-points) on 32 vCPUs, summing to 3.9 h.", "The learned potential PET-OMat, finite-difference Hessian to precondition DFT's relaxation (40 atoms): 10 s on 4 vCPUs (Intel Xeon).", "VASP, PBEsol relaxation (40 atoms, 2×2×2 k-mesh, spin-polarised, 3 steps): 10 min on 32 vCPUs (Intel Xeon).", "VASP, PBEsol single point with band energies (40 atoms, 32 k-points, bands at 87 k-points, spin-polarised): 68 min on 32 vCPUs (AMD EPYC).", "Together these used 167 vCPU-hours."]}}